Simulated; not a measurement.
{"formula": "Ba3Gd2O7", "space_group": "I4/mmm", "property": "orbital make-up of the electronic states", "method": {"name": "r²SCAN, with Löwdin's projections of the states", "program": "our DFT code", "known_error": "In our tests on 61 crystals, our DFT code and VASP agreed within 0.05 eV on a centre and 1 point on a share nine times in ten, but another choice of orbitals often changes a share by 10 to 60% of itself, and typically moves a centre by 0.1 eV, or by 0.3 for an early metal's d and 0.7 for a metal's p."}, "notes": ["Our DFT code projects the states on free atoms' orbitals, made orthogonal by Löwdin's method, and our own script averages over energy, so counts and shares are approximate.", "A shell's centre is the mean energy of the middle 80% of its filled states, over all its element's atoms, and its marks are the means around their 10% and 90% points. Its count includes its share of the bonds, so a formally empty shell has one too.", "What a shell has below the lowest energy that is counted, as in the 2s bands of N, O and F, is left out, so its count can be short.", "r²SCAN puts Gd's filled 4f states about 3 eV too high, and its empty ones too low.", "Energies are from the Fermi level, and states are counted down to −12 eV, or −17 for Ba 5p. A shell may have gaps between its marks, so its centre is a mean and needn't be a level. Weight in a distant band can pull a mark far out, and the centre too.", "Densities of states are of both spins, and are converged to about 5%, except beside narrow peaks and in dips. Those at the Fermi level are averaged over about 0.1 eV, so beside a steep edge they take in its tail.", "The rest of the states lies in shells that aren't named, such as most elements' outer s, or in no orbital, as between the atoms. Most metals' empty p shells aren't projected on, so their neighbours' counts and shares take in part of that weight.", "The empty d shell of Ba is projected on for the shares, and not for the counts.", "The d shells of Ba and Gd are wide enough to take in part of the neighbours' states, so their weight in the filled states and at the Fermi level can be too high.", "These states are calculated without spin–orbit coupling, which would split Ba 5p and Gd 4f.", "The remaining notes are on the crystal's structure and ground state.", "Without a U, r²SCAN can turn an insulating oxide or halide with moments into a metal.", "r²SCAN can give a metal moments that are too large, or that the real one lacks, and can choose the wrong order."], "caution": "The crystal's structure or ground state is in some doubt; see the notes after the results.", "values": {"filled_shells": {"Ba 5p": {"electrons_per_atom": 5.9, "centre_eV": -11.29, "lower_mark_eV": -11.6, "upper_mark_eV": -10.9}, "Gd 5d": {"electrons_per_atom": 1.5, "centre_eV": -2.51, "lower_mark_eV": -5.0, "upper_mark_eV": -1.5}, "Gd 4f": {"electrons_per_atom": 7.0, "centre_eV": -2.48, "lower_mark_eV": -2.8, "upper_mark_eV": -1.5}, "O 2p": {"electrons_per_atom": 5.0, "centre_eV": -1.69, "lower_mark_eV": -2.9, "upper_mark_eV": -0.7}}, "states_at_the_fermi_level_per_eV_per_atom": 0.12, "mean_states_per_eV_per_atom_in_ranges_from_the_fermi_level": {"−1.5 to 0 eV": 1.04, "−0.3 to 0 eV": 0.11, "0 to 0.3 eV": 0.22, "0 to 1.5 eV": 0.11}, "shares_at_the_fermi_level_percent": {"O 2p": 74, "Gd 4f": 17, "Gd 5d": 3, "the rest": 6}, "states_at_the_fermi_level_per_eV_per_atom_of_its_element": {"Ba 5d": 0.002, "Gd 5d": 0.019, "Gd 4f": 0.12, "O 2p": 0.15}}, "structure": {"cell": {"a": 4.403, "c": 22.027}, "sites": [["Ba", "2a", 0, 0, 0], ["Ba", "4e", 0, 0, 0.1847], ["Gd", "4e", 0, 0, 0.4002], ["O", "2b", 0, 0, 0.5], ["O", "4e", 0, 0, 0.2999], ["O", "8g", 0, 0.5, 0.0982]], "relaxed_in": "r²SCAN", "starting_structure": "a calculated one from the Alexandria database"}, "ground_state": {"method": "r²SCAN", "program": "our DFT code", "energy_above_hull_meV_per_atom": 100, "magnetic_order": "ferromagnetic", "kind_of_order_is_decided_in_this_method": false}, "notes_on_the_results": {"notes": ["Within 1.5 eV of the Fermi level the density of states, per eV and atom and averaged over about 0.1 eV, is highest (1.99) at −1.00 eV. Within 1.5 eV of the Fermi level it is lowest (0.000) at the upper end of that range.", "The remaining notes are on the crystal's structure and ground state.", "The magnetic order is undecided, since the lowest states are too close to rank with confidence."]}, "run_times": {"this_property": ["Our DFT code, r²SCAN single point with density of states, 2 runs (12 atoms, 8×8×8 k-mesh, 15×15×15 k-mesh for the density of states, spin-polarised): 70 to 72 s each on 16 vCPUs.", "Of these, the runs added for the analysis of the shells (methods run: r²SCAN) used 19 vCPU-minutes.", "Of these, the runs added for the analysis of the Fermi level (methods run: r²SCAN) used 19 vCPU-minutes.", "A calculation may also rest on runs that weren't added for it."]}}